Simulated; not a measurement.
{"material": "amorphous Ta₀.₆Si₀.₄O₂.₃ on Ge", "family": "amorphous insulators on silicon, germanium and other cubic channels", "design": {"channel": "Ge", "host": "Ta", "guest": "Si", "share": 0.4, "nitrogen": 0}, "what": "one periodic stack of amorphous Ta₀.₆Si₀.₄O₂.₃ and Ge(001), with two interfaces", "formula": "Ta24Ge88O108Si16", "method": "A stack is periodic, with two abrupt interfaces on Ge(001), and has no native oxide, interlayer, hydrogen or fixed charge. The insulator has just enough extra anions to take the electrons of the faces' cut bonds. The insulator was melted and quenched between the faces by the learned potential PET-MAD, with every mass set to 25 u, under restraints that keep the channel whole, its back bonds free of anions, the anions apart and the film unpolarised. Then r²SCAN relaxed it for up to about eight steps at one k-point, with the channel's inner planes held, and lined up the two sides by the potentials at their atoms. The insulator's edges are medians over 6 cells of the glass alone, which PET-MAD quenched and r²SCAN relaxed. They are from PBE0 with 1/ε∞ of exact exchange, in one snapshot of PET-MAD's zero-point and 300 K vibrations. The channel's edges are HSE06's at r²SCAN's lattice, with the valence edge raised as spin–orbit coupling raises r²SCAN's. The code is our DFT code, but for the channel's lattice and spin–orbit shift and the glass's ε∞, which are VASP's.", "check_against_measurements": {"summary": "This method failed its check, against internal photoemission from one group on 12 channels and photoemission from seven groups on silicon. Between channels, a change in the insulator's conduction edge over the channel's valence edge was 0.68 eV off (root mean square), where 0.5 was allowed and predicting no change gives 0.70. A change of insulator was 0.69 eV off for electrons, against 0.64, and 0.87 for holes, against 0.92. Without silica, both were about twice as far off as predicting no change. Against internal photoemission, the conduction edges of insulators other than silica lay 0.5 eV too low on silicon, on average, and 0.5 eV too high on germanium. Barriers for holes were 0.7 eV too high on average, and Al₂O₃'s and HfO₂'s on silicon 0.9 to 2.3 eV too high. Nine of the alloy channels weren't compared, SiGe among them. The channel's gap, which the barrier for electrons subtracts, is unchecked, as are the density, the permittivity and the bonds.", "properties": {}}, "caveats": ["The potential feels no long-range field, and it sets where the ions near the interface end up, and so the interface's dipole. Melting eight pairs again in r²SCAN moved their mean barriers by up to 0.7 eV, and the standard errors leave that out.", "A stack has a gap if r²SCAN gives it over 0.3 eV at its one k-point. The others are averaged in, and the mean is unsound if they are the majority.", "By our own rule, a cell is partly crystallised if its cations' strongest Bragg peak is over half a perfect crystal's. Glassy ones have 0.15 to 0.4 of it, and some lie between.", "The hybrid's gaps of these glasses can miss those of real films by about 2 eV either way. Silica's is 9.9 eV against a measured 8.9 (Afanas'ev and Stesmans, 2000)."], "this_stack": {"electron_barrier_ev": 2.235, "hole_barrier_ev": 3.526, "r2scan_gap_at_one_k_point_ev": 0.871}, "mean_of_all_stacks": {"electron_barrier_ev": 2.272, "hole_barrier_ev": 3.49, "percent_with_a_gap": 100.0}, "partly_crystallised": false, "strongest_bragg_peak_of_the_cations": 0.268, "mean_atom_of_the_channel_faces": {"bonds_to_insulator_anions": 1.938, "bonds_to_insulator_cations": 0.0, "bonds_along_the_face": 0.125, "share_with_under_four_bonds": 0.0}, "largest_force_left_ev_angstrom": 0.056, "quench_ps": 13.8, "structure_from_learned_potential": {"lattice_angstrom": [[11.361, 0.0, 0.0], [0.0, 11.361, 0.0], [0.0, 0.0, 34.443]], "sites_fractional": [["Ge", 0.9608, 0.0173, 0.4086], ["Ge", 0.2562, 0.2517, 0.4243], ["Ge", 0.0395, 0.5468, 0.4103], ["Ge", 0.2032, 0.7903, 0.4186], ["Ge", 0.4567, 0.9456, 0.4105], ["Ge", 0.7597, 0.2671, 0.4113], ["Ge", 0.5541, 0.5387, 0.4105], ["Ge", 0.707, 0.6996, 0.4082], ["Ge", 0.1303, 0.3728, 0.3775], ["Ge", 0.3659, 0.1198, 0.3766], ["Ge", 0.1039, 0.9006, 0.3692], ["Ge", 0.384, 0.6195, 0.3735], ["Ge", 0.6231, 0.3787, 0.3695], ["Ge", 0.8618, 0.1425, 0.3643], ["Ge", 0.6206, 0.8643, 0.3711], ["Ge", 0.8773, 0.6277, 0.3702], ["Ge", 0.0068, 0.2574, 0.3305], ["Ge", 0.2491, 0.0044, 0.3305], ["Ge", 0.9984, 0.7555, 0.3296], ["Ge", 0.2509, 0.4952, 0.3325], ["Ge", 0.4951, 0.2444, 0.3325], ["Ge", 0.7435, 0.9978, 0.3299], ["Ge", 0.4969, 0.7474, 0.3288], ["Ge", 0.7544, 0.4985, 0.3291], ["Ge", 0.125, 0.125, 0.2886], ["Ge", 0.375, 0.375, 0.2886], ["Ge", 0.125, 0.625, 0.2886], ["Ge", 0.375, 0.875, 0.2886], ["Ge", 0.625, 0.125, 0.2886], ["Ge", 0.875, 0.375, 0.2886], ["Ge", 0.625, 0.625, 0.2886], ["Ge", 0.875, 0.875, 0.2886], ["Ge", 0.0, 0.0, 0.2474], ["Ge", 0.25, 0.25, 0.2474], ["Ge", 0.0, 0.5, 0.2474], ["Ge", 0.25, 0.75, 0.2474], ["Ge", 0.5, 0.0, 0.2474], ["Ge", 0.75, 0.25, 0.2474], ["Ge", 0.5, 0.5, 0.2474], ["Ge", 0.75, 0.75, 0.2474], ["Ge", 0.125, 0.375, 0.2062], ["Ge", 0.375, 0.125, 0.2062], ["Ge", 0.125, 0.875, 0.2062], ["Ge", 0.375, 0.625, 0.2062], ["Ge", 0.625, 0.375, 0.2062], ["Ge", 0.875, 0.125, 0.2062], ["Ge", 0.625, 0.875, 0.2062], ["Ge", 0.875, 0.625, 0.2062], ["Ge", 0.0, 0.25, 0.1649], ["Ge", 0.25, 0.0, 0.1649], ["Ge", 0.0, 0.75, 0.1649], ["Ge", 0.25, 0.5, 0.1649], ["Ge", 0.5, 0.25, 0.1649], ["Ge", 0.75, 0.0, 0.1649], ["Ge", 0.5, 0.75, 0.1649], ["Ge", 0.75, 0.5, 0.1649], ["Ge", 0.125, 0.125, 0.1237], ["Ge", 0.375, 0.375, 0.1237], ["Ge", 0.125, 0.625, 0.1237], ["Ge", 0.375, 0.875, 0.1237], ["Ge", 0.625, 0.125, 0.1237], ["Ge", 0.875, 0.375, 0.1237], ["Ge", 0.625, 0.625, 0.1237], ["Ge", 0.875, 0.875, 0.1237], ["Ge", 0.9997, 0.0008, 0.0822], ["Ge", 0.2589, 0.2423, 0.0852], ["Ge", 0.0042, 0.4982, 0.0837], ["Ge", 0.2539, 0.7456, 0.0818], ["Ge", 0.5146, 0.9885, 0.0844], ["Ge", 0.7516, 0.2463, 0.0788], ["Ge", 0.5009, 0.5055, 0.0796], ["Ge", 0.7568, 0.7421, 0.0807], ["Ge", 0.13, 0.3657, 0.0484], ["Ge", 0.3956, 0.1211, 0.0486], ["Ge", 0.1298, 0.876, 0.0442], ["Ge", 0.3807, 0.6364, 0.0361], ["Ge", 0.6263, 0.379, 0.0379], ["Ge", 0.8892, 0.1245, 0.0363], ["Ge", 0.6336, 0.8679, 0.0395], ["Ge", 0.8902, 0.6201, 0.0392], ["Ge", 0.0173, 0.2645, 0.9976], ["Ge", 0.2527, 0.0158, 0.0107], ["Ge", 0.006, 0.766, 0.9988], ["Ge", 0.2633, 0.4741, 0.008], ["Ge", 0.5076, 0.2329, 0.9988], ["Ge", 0.7895, 0.9639, 0.9997], ["Ge", 0.5006, 0.7746, 0.9904], ["Ge", 0.7914, 0.466, 0.0008], ["O", 0.5454, 0.2024, 0.5983], ["O", 0.16, 0.5336, 0.9747], ["O", 0.6479, 0.4005, 0.8421], ["Si", 0.6817, 0.1152, 0.9383], ["Ta", 0.8461, 0.6982, 0.8167], ["O", 0.3916, 0.5053, 0.8616], ["O", 0.1581, 0.8151, 0.4659], ["O", 0.027, 0.5206, 0.9069], ["O", 0.8476, 0.4378, 0.5143], ["O", 0.7726, 0.1719, 0.5844], ["Ta", 0.4148, 0.0092, 0.9289], ["O", 0.4182, 0.1709, 0.9606], ["Ta", 0.9865, 0.3945, 0.6454], ["O", 0.7653, 0.5988, 0.7788], ["O", 0.1968, 0.8138, 0.7552], ["O", 0.893, 0.3578, 0.989], ["Si", 0.9748, 0.469, 0.8667], ["O", 0.457, 0.9314, 0.732], ["O", 0.6471, 0.1668, 0.9808], ["O", 0.4453, 0.7119, 0.863], ["O", 0.5251, 0.5481, 0.7952], ["O", 0.9986, 0.114, 0.4452], ["O", 0.9838, 0.1767, 0.8627], ["O", 0.0487, 0.8066, 0.636], ["O", 0.8974, 0.8645, 0.982], ["O", 0.1456, 0.3508, 0.6303], ["O", 0.6194, 0.9885, 0.6028], ["O", 0.7674, 0.2013, 0.8406], ["Ta", 0.0506, 0.182, 0.4954], ["O", 0.2062, 0.1848, 0.4662], ["O", 0.408, 0.6966, 0.7559], ["O", 0.3207, 0.9439, 0.9714], ["O", 0.343, 0.3876, 0.6719], ["O", 0.5498, 0.4735, 0.4569], ["O", 0.8569, 0.3904, 0.8721], ["Ta", 0.2504, 0.2406, 0.9456], ["O", 0.0775, 0.8013, 0.5598], ["Si", 0.467, 0.4547, 0.6802], ["O", 0.0728, 0.3869, 0.8454], ["O", 0.8784, 0.8954, 0.4263], ["O", 0.0353, 0.3433, 0.4785], ["O", 0.2216, 0.6136, 0.7975], ["O", 0.8657, 0.7867, 0.8651], ["O", 0.3773, 0.188, 0.5467], ["O", 0.8375, 0.3735, 0.4382], ["O", 0.7033, 0.4557, 0.721], ["Ta", 0.0995, 0.6447, 0.7604], ["O", 0.0139, 0.0148, 0.5114], ["Ta", 0.4721, 0.3135, 0.5637], ["O", 0.8218, 0.3516, 0.6573], ["O", 0.2662, 0.3444, 0.9032], ["O", 0.0645, 0.6892, 0.7067], ["Ta", 0.5726, 0.5417, 0.8523], ["Si", 0.0705, 0.2469, 0.8329], ["O", 0.3258, 0.6196, 0.9292], ["Si", 0.4715, 0.3608, 0.4718], ["O", 0.2053, 0.2076, 0.8364], ["O", 0.1434, 0.1781, 0.5418], ["O", 0.583, 0.5573, 0.9077], ["Ta", 0.1467, 0.6166, 0.9279], ["Ta", 0.3976, 0.6845, 0.6215], ["O", 0.5732, 0.3722, 0.6658], ["Si", 0.6636, 0.6132, 0.9416], ["O", 0.071, 0.7446, 0.9512], ["Ta", 0.7638, 0.865, 0.8976], ["Ta", 0.5683, 0.0749, 0.7048], ["O", 0.2027, 0.6565, 0.8748], ["O", 0.4734, 0.4881, 0.7269], ["O", 0.2433, 0.7682, 0.6102], ["Ta", 0.8138, 0.3151, 0.5547], ["O", 0.5022, 0.9888, 0.4581], ["Si", 0.7762, 0.3426, 0.8358], ["Ta", 0.3343, 0.8122, 0.7289], ["O", 0.1534, 0.992, 0.5975], ["O", 0.567, 0.0785, 0.9138], ["O", 0.6899, 0.6466, 0.8452], ["O", 0.5402, 0.2348, 0.4723], ["O", 0.4003, 0.9315, 0.8794], ["Si", 0.9189, 0.4252, 0.4744], ["O", 0.6166, 0.097, 0.5344], ["Ta", 0.3406, 0.5314, 0.7679], ["Si", 0.8481, 0.146, 0.8749], ["O", 0.736, 0.9567, 0.4846], ["O", 0.9773, 0.7347, 0.7848], ["O", 0.3259, 0.3916, 0.7957], ["Ta", 0.6216, 0.084, 0.4801], ["O", 0.6928, 0.1344, 0.6747], ["O", 0.7421, 0.8295, 0.7953], ["O", 0.0106, 0.3557, 0.6996], ["Ta", 0.706, 0.2993, 0.6908], ["O", 0.3652, 0.3545, 0.4395], ["O", 0.7574, 0.5135, 0.9536], ["O", 0.361, 0.8138, 0.4151], ["O", 0.3305, 0.354, 0.9831], ["Si", 0.4888, 0.9634, 0.6211], ["O", 0.4717, 0.0385, 0.6613], ["Si", 0.645, 0.1128, 0.5815], ["O", 0.8361, 0.3783, 0.7955], ["Ta", 0.9465, 0.3456, 0.7534], ["O", 0.1794, 0.1378, 0.9909], ["O", 0.2806, 0.7493, 0.6817], ["O", 0.0101, 0.5035, 0.7605], ["O", 0.1744, 0.6365, 0.4115], ["O", 0.5836, 0.6444, 0.9792], ["O", 0.8354, 0.0059, 0.8781], ["O", 0.6248, 0.7273, 0.7327], ["O", 0.9372, 0.5769, 0.8394], ["Si", 0.8181, 0.8535, 0.4677], ["O", 0.4489, 0.2476, 0.8542], ["Si", 0.3407, 0.6265, 0.8822], ["O", 0.0871, 0.2855, 0.9518], ["O", 0.6472, 0.3506, 0.5536], ["O", 0.508, 0.8659, 0.9488], ["O", 0.4361, 0.3918, 0.5156], ["Si", 0.2714, 0.4172, 0.6324], ["O", 0.8944, 0.2149, 0.5195], ["O", 0.2375, 0.9536, 0.5228], ["O", 0.2304, 0.5414, 0.7291], ["O", 0.4744, 0.5795, 0.6578], ["O", 0.9241, 0.8073, 0.4952], ["O", 0.7356, 0.741, 0.4566], ["O", 0.2472, 0.5612, 0.6331], ["O", 0.2754, 0.1007, 0.9153], ["Ta", 0.6105, 0.861, 0.7664], ["O", 0.4826, 0.8257, 0.6325], ["O", 0.723, 0.1447, 0.4404], ["O", 0.0315, 0.2432, 0.7865], ["O", 0.552, 0.219, 0.7252], ["O", 0.0151, 0.5546, 0.6455], ["O", 0.9231, 0.3689, 0.5926], ["Si", 0.4888, 0.8494, 0.8555], ["O", 0.6225, 0.8673, 0.8722], ["O", 0.7348, 0.7321, 0.93], ["Ta", 0.1312, 0.6788, 0.6582], ["Ta", 0.2617, 0.0658, 0.5594], ["O", 0.3627, 0.3883, 0.597], ["Ta", 0.6305, 0.5679, 0.7504], ["O", 0.671, 0.9919, 0.7414], ["O", 0.9739, 0.5488, 0.457], ["Ta", 0.0743, 0.869, 0.5099], ["O", 0.7432, 0.9833, 0.9484], ["O", 0.4454, 0.6383, 0.5766], ["O", 0.8216, 0.2609, 0.7308], ["Ta", 0.3211, 0.3269, 0.8493], ["Si", 0.1326, 0.8529, 0.5999], ["O", 0.502, 0.8727, 0.8095], ["O", 0.7853, 0.1883, 0.9163], ["O", 0.386, 0.9972, 0.591]]}, "structure_after_r2scan": {"lattice_angstrom": [[11.361, 0.0, 0.0], [0.0, 11.361, 0.0], [0.0, 0.0, 34.443]], "sites_fractional": [["Ge", 0.9591, 0.0232, 0.4085], ["Ge", 0.2535, 0.2515, 0.4232], ["Ge", 0.0396, 0.5485, 0.409], ["Ge", 0.2034, 0.789, 0.4189], ["Ge", 0.4543, 0.9458, 0.4093], ["Ge", 0.762, 0.27, 0.4107], ["Ge", 0.5549, 0.5409, 0.4102], ["Ge", 0.7066, 0.7015, 0.4076], ["Ge", 0.1254, 0.3702, 0.3783], ["Ge", 0.3649, 0.1205, 0.3768], ["Ge", 0.1037, 0.9034, 0.3704], ["Ge", 0.3872, 0.6052, 0.3706], ["Ge", 0.6227, 0.3789, 0.3689], ["Ge", 0.8573, 0.1404, 0.3632], ["Ge", 0.6172, 0.8631, 0.3708], ["Ge", 0.8771, 0.6291, 0.3703], ["Ge", 0.0046, 0.2558, 0.3299], ["Ge", 0.2491, 0.0047, 0.3303], ["Ge", 0.9984, 0.7567, 0.3299], ["Ge", 0.2457, 0.4905, 0.332], ["Ge", 0.495, 0.244, 0.332], ["Ge", 0.7402, 0.9946, 0.3291], ["Ge", 0.494, 0.7448, 0.3286], ["Ge", 0.7549, 0.4994, 0.3288], ["Ge", 0.125, 0.125, 0.2886], ["Ge", 0.375, 0.375, 0.2886], ["Ge", 0.125, 0.625, 0.2886], ["Ge", 0.375, 0.875, 0.2886], ["Ge", 0.625, 0.125, 0.2886], ["Ge", 0.875, 0.375, 0.2886], ["Ge", 0.625, 0.625, 0.2886], ["Ge", 0.875, 0.875, 0.2886], ["Ge", 0.0, 0.0, 0.2474], ["Ge", 0.25, 0.25, 0.2474], ["Ge", 0.0, 0.5, 0.2474], ["Ge", 0.25, 0.75, 0.2474], ["Ge", 0.5, 0.0, 0.2474], ["Ge", 0.75, 0.25, 0.2474], ["Ge", 0.5, 0.5, 0.2474], ["Ge", 0.75, 0.75, 0.2474], ["Ge", 0.125, 0.375, 0.2062], ["Ge", 0.375, 0.125, 0.2062], ["Ge", 0.125, 0.875, 0.2062], ["Ge", 0.375, 0.625, 0.2062], ["Ge", 0.625, 0.375, 0.2062], ["Ge", 0.875, 0.125, 0.2062], ["Ge", 0.625, 0.875, 0.2062], ["Ge", 0.875, 0.625, 0.2062], ["Ge", 0.0, 0.25, 0.1649], ["Ge", 0.25, 0.0, 0.1649], ["Ge", 0.0, 0.75, 0.1649], ["Ge", 0.25, 0.5, 0.1649], ["Ge", 0.5, 0.25, 0.1649], ["Ge", 0.75, 0.0, 0.1649], ["Ge", 0.5, 0.75, 0.1649], ["Ge", 0.75, 0.5, 0.1649], ["Ge", 0.125, 0.125, 0.1237], ["Ge", 0.375, 0.375, 0.1237], ["Ge", 0.125, 0.625, 0.1237], ["Ge", 0.375, 0.875, 0.1237], ["Ge", 0.625, 0.125, 0.1237], ["Ge", 0.875, 0.375, 0.1237], ["Ge", 0.625, 0.625, 0.1237], ["Ge", 0.875, 0.875, 0.1237], ["Ge", 0.9959, 0.0034, 0.0825], ["Ge", 0.2563, 0.2439, 0.0854], ["Ge", 0.0016, 0.5001, 0.0838], ["Ge", 0.2509, 0.7476, 0.0822], ["Ge", 0.512, 0.9913, 0.0848], ["Ge", 0.7482, 0.2482, 0.0789], ["Ge", 0.499, 0.5073, 0.0797], ["Ge", 0.7549, 0.7437, 0.081], ["Ge", 0.1277, 0.3681, 0.0481], ["Ge", 0.3885, 0.1188, 0.0483], ["Ge", 0.1254, 0.8777, 0.0447], ["Ge", 0.3754, 0.6378, 0.036], ["Ge", 0.6202, 0.3793, 0.0374], ["Ge", 0.8853, 0.1285, 0.036], ["Ge", 0.6302, 0.871, 0.0403], ["Ge", 0.8846, 0.6197, 0.0388], ["Ge", 0.0117, 0.2698, 0.9983], ["Ge", 0.2446, 0.0166, 0.0101], ["Ge", 0.9983, 0.7686, 0.0009], ["Ge", 0.26, 0.4758, 0.0073], ["Ge", 0.499, 0.2316, 1.0], ["Ge", 0.7834, 0.968, 0.001], ["Ge", 0.4985, 0.7763, 0.9928], ["Ge", 0.7836, 0.4677, 0.0006], ["O", 0.5366, 0.2083, 0.5969], ["O", 0.1529, 0.5295, 0.9739], ["O", 0.6266, 0.4037, 0.8429], ["Si", 0.6727, 0.1157, 0.9386], ["Ta", 0.8322, 0.7047, 0.8163], ["O", 0.3778, 0.5056, 0.8617], ["O", 0.1557, 0.797, 0.4671], ["O", 0.0079, 0.5247, 0.908], ["O", 0.8425, 0.4401, 0.5117], ["O", 0.7649, 0.1759, 0.5824], ["Ta", 0.4037, 0.0103, 0.9293], ["O", 0.4097, 0.169, 0.961], ["Ta", 0.9711, 0.3985, 0.6444], ["O", 0.7536, 0.6076, 0.7773], ["O", 0.1804, 0.8178, 0.7534], ["O", 0.8843, 0.358, 0.9894], ["Si", 0.9565, 0.475, 0.8674], ["O", 0.4409, 0.9367, 0.7316], ["O", 0.6378, 0.1693, 0.9806], ["O", 0.4281, 0.7118, 0.8615], ["O", 0.5133, 0.5551, 0.7945], ["O", 0.9898, 0.1385, 0.4402], ["O", 0.9648, 0.18, 0.8614], ["O", 0.0368, 0.8135, 0.6364], ["O", 0.8887, 0.8656, 0.9844], ["O", 0.1301, 0.3524, 0.631], ["O", 0.6126, 0.9942, 0.6021], ["O", 0.7479, 0.2082, 0.8401], ["Ta", 0.0442, 0.1861, 0.4929], ["O", 0.2032, 0.1849, 0.4654], ["O", 0.3912, 0.7022, 0.7544], ["O", 0.3033, 0.9438, 0.9694], ["O", 0.3289, 0.39, 0.6714], ["O", 0.5477, 0.4721, 0.4558], ["O", 0.8374, 0.3975, 0.8718], ["Ta", 0.2433, 0.2429, 0.9458], ["O", 0.0587, 0.8138, 0.56], ["Si", 0.4525, 0.4583, 0.6794], ["O", 0.0538, 0.3915, 0.8462], ["O", 0.8785, 0.9027, 0.4279], ["O", 0.0348, 0.3494, 0.4783], ["O", 0.2079, 0.6207, 0.7964], ["O", 0.8505, 0.7943, 0.8645], ["O", 0.3648, 0.1927, 0.5462], ["O", 0.8417, 0.3808, 0.4352], ["O", 0.691, 0.4572, 0.7208], ["Ta", 0.0836, 0.6499, 0.7599], ["O", 0.0164, 0.0121, 0.4993], ["Ta", 0.4591, 0.317, 0.5625], ["O", 0.8072, 0.3486, 0.6563], ["O", 0.2553, 0.3471, 0.9029], ["O", 0.0514, 0.6899, 0.7058], ["Ta", 0.5574, 0.5482, 0.8524], ["Si", 0.0519, 0.253, 0.8324], ["O", 0.3126, 0.6247, 0.9287], ["Si", 0.4644, 0.3621, 0.4699], ["O", 0.1867, 0.2129, 0.8356], ["O", 0.1309, 0.1719, 0.5406], ["O", 0.5731, 0.5647, 0.9074], ["Ta", 0.1324, 0.6167, 0.9287], ["Ta", 0.3821, 0.6856, 0.6195], ["O", 0.5597, 0.3763, 0.6656], ["Si", 0.6561, 0.6158, 0.9418], ["O", 0.0622, 0.7448, 0.9532], ["Ta", 0.7472, 0.8691, 0.8976], ["Ta", 0.5504, 0.0759, 0.7044], ["O", 0.1856, 0.6518, 0.8744], ["O", 0.4595, 0.4938, 0.7259], ["O", 0.2272, 0.7682, 0.6087], ["Ta", 0.8047, 0.3199, 0.5522], ["O", 0.502, 0.9902, 0.4565], ["Si", 0.7564, 0.3494, 0.8357], ["Ta", 0.3175, 0.8176, 0.7274], ["O", 0.1484, 0.9967, 0.5987], ["O", 0.5589, 0.0757, 0.9141], ["O", 0.6786, 0.6479, 0.8442], ["O", 0.528, 0.2344, 0.47], ["O", 0.386, 0.9307, 0.8801], ["Si", 0.919, 0.4311, 0.4726], ["O", 0.6053, 0.1009, 0.5334], ["Ta", 0.3259, 0.5363, 0.7671], ["Si", 0.8289, 0.1504, 0.8737], ["O", 0.7315, 0.9612, 0.4849], ["O", 0.964, 0.7422, 0.7843], ["O", 0.3109, 0.3977, 0.7957], ["Ta", 0.6167, 0.0874, 0.4792], ["O", 0.6774, 0.1355, 0.6749], ["O", 0.7247, 0.8327, 0.7949], ["O", 0.9899, 0.3657, 0.6997], ["Ta", 0.6918, 0.2997, 0.69], ["O", 0.3568, 0.3606, 0.4382], ["O", 0.748, 0.514, 0.9532], ["O", 0.359, 0.8179, 0.4164], ["O", 0.3294, 0.356, 0.9824], ["Si", 0.4814, 0.9639, 0.6189], ["O", 0.4597, 0.035, 0.6596], ["Si", 0.6364, 0.1183, 0.58], ["O", 0.8139, 0.3864, 0.7952], ["Ta", 0.9261, 0.3533, 0.7533], ["O", 0.1735, 0.1421, 0.9913], ["O", 0.2679, 0.7501, 0.6804], ["O", 0.9925, 0.5105, 0.7611], ["O", 0.1749, 0.6371, 0.4079], ["O", 0.5775, 0.6463, 0.9796], ["O", 0.81, 0.011, 0.8758], ["O", 0.6101, 0.7311, 0.7321], ["O", 0.922, 0.5835, 0.8398], ["Si", 0.813, 0.8577, 0.4679], ["O", 0.432, 0.2455, 0.852], ["Si", 0.324, 0.6265, 0.8817], ["O", 0.0799, 0.288, 0.9519], ["O", 0.6394, 0.353, 0.5512], ["O", 0.4999, 0.8723, 0.9521], ["O", 0.4288, 0.3934, 0.514], ["Si", 0.2568, 0.4186, 0.632], ["O", 0.8909, 0.2161, 0.5184], ["O", 0.2285, 0.949, 0.5235], ["O", 0.215, 0.5416, 0.7288], ["O", 0.4582, 0.5813, 0.656], ["O", 0.9141, 0.8061, 0.4964], ["O", 0.7301, 0.7467, 0.4557], ["O", 0.2321, 0.5626, 0.6324], ["O", 0.2669, 0.1054, 0.9149], ["Ta", 0.5937, 0.8643, 0.7657], ["O", 0.4727, 0.8245, 0.6286], ["O", 0.7238, 0.1557, 0.443], ["O", 0.0123, 0.2517, 0.7861], ["O", 0.5298, 0.2195, 0.7242], ["O", 0.9988, 0.5588, 0.644], ["O", 0.9079, 0.3779, 0.5916], ["Si", 0.4725, 0.8498, 0.8551], ["O", 0.6049, 0.8615, 0.8729], ["O", 0.7274, 0.7351, 0.9302], ["Ta", 0.1159, 0.6813, 0.6568], ["Ta", 0.252, 0.0651, 0.5585], ["O", 0.3464, 0.388, 0.5964], ["Ta", 0.6182, 0.5712, 0.7498], ["O", 0.6552, 0.9946, 0.7408], ["O", 0.9757, 0.5548, 0.4561], ["Ta", 0.0676, 0.8647, 0.5077], ["O", 0.7385, 0.9863, 0.949], ["O", 0.4256, 0.6341, 0.5749], ["O", 0.8038, 0.2629, 0.7309], ["Ta", 0.3064, 0.3285, 0.8487], ["Si", 0.119, 0.8587, 0.5997], ["O", 0.4852, 0.8751, 0.8093], ["O", 0.7727, 0.1922, 0.9159], ["O", 0.3813, 0.9985, 0.5882]]}, "definitions": "The barrier for holes is the channel's valence edge less the insulator's, and that for electrons is the insulator's conduction edge less the channel's. By our own rule, the glass's valence edge passes over one filled level for every 20 anions, which in oxides usually puts it 0.2 to 0.7 eV under the highest, and with nitrogen can put it further. Its conduction edge passes over up to as many empty levels that are spread over fewer than ten atoms.", "run_times": ["r²SCAN and HSE06 on the channel's crystal in our DFT code (8 atoms): 44 s on 16 vCPUs (Intel Xeon).", "melt, quench and vibrations of the glass with PET-MAD, 6 runs (99 atoms): 1,942 to 2,043 s each on 4 vCPUs (AMD EPYC).", "r²SCAN relaxation of the glass in our DFT code, 6 runs (99 atoms): 217 to 488 s each on 16 vCPUs (AMD EPYC, Intel Xeon).", "levels of the glass in our DFT code, once with HSE06 and twice with dielectric-dependent PBE0, 6 runs (99 atoms): 219 to 528 s each on 16 vCPUs (AMD EPYC, Intel Xeon).", "melt and quench of the insulator on the channel with PET-MAD, 10 runs (236 atoms): 1,180 to 1,805 s each on 16 vCPUs (AMD EPYC).", "r²SCAN relaxation of the stack in our DFT code, 10 runs (236 atoms): 239 to 751 s each on 16 vCPUs (AMD EPYC, Intel Xeon)."]}